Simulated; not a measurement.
{"formula": "LiScO2", "space_group": "I4_1/amd", "property": "point defect", "of": {"defect": "interstitial O"}, "method": {"name": "HSE06 supercell at one k-point, with the atoms held where r²SCAN left them after a search in PBEsol, and corrected for its size", "program": "VASP 6.6.1, with our DFT code for the band gap and the permittivities, and pydefect 0.10.1 for the correction"}, "notes": ["Charges from +2 to −2 were calculated, in a supercell of 96 atoms whose images lie 10.0 Å apart. There, at one mean-value k-point, away from Γ, VASP relaxed 18 defect structures with PBEsol, and then, with r²SCAN, the best at each charge that the defect held. A relaxation stops, often at its first step in the second functional, once it is predicted to gain under 4 meV more in the first or 8 meV in the second, and that gain is counted. One that runs out of steps may have up to 50 meV left. The size correction (after Kumagai and Oba) uses a static permittivity of 17 to 35 by axis.", "Each charge's spin was chosen at a k-point that splits degenerate levels, and in PBEsol unless another came close there, so a higher one may be the true one. Only its likeliest places were calculated, so a lower one may have been missed. Only the nearest neighbours are listed, so longer bonds may be left out.", "The remaining notes are on the crystal's structure and ground state.", "The gap in r²SCAN is typically 20 to 30% too narrow, by our tests."], "caution": "Some of these results are doubtful; see the notes after them.", "values": {"host_band_gap_eV": 5.75, "stable_charges": [1, 0, -2], "transition_levels": [{"charges": "+1/0", "above_valence_band_eV": 0.59, "below_conduction_band_eV": 5.16}, {"charges": "0/-2", "above_valence_band_eV": 3.39, "below_conduction_band_eV": 2.37}]}, "structure": {"origin_choice": 2, "cell": {"a": 4.18, "c": 9.277}, "sites": [["Li", "4a", 0, 0.75, 0.125], ["Sc", "4b", 0, 0.25, 0.375], ["O", "8e", 0, 0.25, 0.1461]], "relaxed_in": "r²SCAN", "starting_structure": "a calculated one from the Materials Project"}, "ground_state": {"method": "r²SCAN", "program": "our DFT code", "energy_above_hull_meV_per_atom": 0, "magnetic_order": "none"}, "notes_on_the_results": {"notes": ["VASP then ran HSE06 on five of the defect's structures and on the perfect cell, with the atoms held. Those are the states that were stable in r²SCAN or might become so, and the hybrid hasn't tested any other charge. The valence-band top is the perfect cell's highest level, moved by r²SCAN's step from its k-point to the true top, and the gap of 5.8 eV is HSE06's by our DFT code.", "As the Fermi level rises through the gap, the defect's charge goes from +1 to 0, then −2. (+1/0) lies 0.59 eV above the valence-band top and 5.16 eV below the conduction-band bottom. (0/−2) lies 3.39 eV above the valence-band top and 2.37 eV below the conduction-band bottom. It takes more than one electron at once (negative U), and there the charge −1 lies 0.20 eV higher.", "Counting from the valence-band top, the study from r²SCAN's energies, in the same gap, has (+2/+1) at 0.44 eV; (+1/0) at 0.89 eV; (0/−2) at 3.28 eV.", "At a charge of −2, it has 2 Li at 1.83 Å and 2 Sc at 2.04 Å. At a charge of 0, it has 1 O at 1.49 Å, and one O atom has moved 0.7 Å away from it. At a charge of +1, with one unpaired electron and 59% of the atoms' spin on two O, it has 1 O at 1.42 Å.", "At a charge of +1, HSE06 leaves a force of 2.2 eV/Å, net of any in the perfect cell, on an atom, so that state might gain up to some tenths of an eV by relaxing.", "HSE06 often makes so wide a gap too narrow, by a few tenths of an eV or, in the widest, by over 2 eV, so levels may lie further from one edge or both than is given, and one just inside the true gap may be missed.", "The remaining notes are on the crystal's structure and ground state.", "Learned potentials relaxed some other structures of this formula and put them higher, and DFT didn't calculate them, so one may still be lower."], "on_the_method": {"known_error": "This sort of defect wasn't checked systematically, but donors' levels deeper than 0.1 eV were 0.3 eV from measured ones on average, and anion vacancies' 0.5 eV."}}, "run_times": {"this_property": ["Our DFT code, r²SCAN single point (8 atoms, 128 k-points): 4 s on 4 vCPUs (Intel Xeon 6975P-C).", "Our DFT code, HSE06 single point with band energies (8 atoms, 75 k-points, bands at 2 k-points): 14 s on 16 vCPUs (Intel Xeon).", "Our DFT code, r²SCAN single point with band energies (8 atoms, 245 k-points, bands at 4 k-points): 10 s on 4 vCPUs (Intel Xeon).", "Our DFT code, r²SCAN DFPT Γ-point phonons, permittivity and Born charges with their ground state (8 atoms, 128 k-points, further k-points of its own for the field's response): 22 s on 4 vCPUs (AMD EPYC).", "pydefect, finite-size charge corrections, 22 runs: 2 to 4 s each on 4 vCPUs (AMD EPYC), summing to 67 s.", "Its runs, timed or not, include those on the perfect crystal, and the semilocal search for the defect's structures."]}}